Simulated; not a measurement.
{"formula": "Sc2CuN", "space_group": "Cmcm", "property": "orbital make-up of the electronic states", "method": {"name": "r²SCAN, with Löwdin's projections of the states", "program": "our DFT code", "known_error": "In our tests on 61 crystals, our DFT code and VASP agreed within 0.05 eV on a centre and 1 point on a share nine times in ten, but another choice of orbitals often changes a share by 10 to 60% of itself, and typically moves a centre by 0.1 eV, or by 0.3 for an early metal's d and 0.7 for a metal's p."}, "notes": ["Our DFT code projects the states on free atoms' orbitals, made orthogonal by Löwdin's method, and our own script averages over energy, so counts and shares are approximate.", "A shell's centre is the mean energy of the middle 80% of its filled states, over all its element's atoms, and its marks are the means around their 10% and 90% points. Its count includes its share of the bonds, so a formally empty shell has one too.", "What a shell has below the lowest energy that is counted, as in the 2s bands of N, O and F, is left out, so its count can be short.", "Energies are from the Fermi level, and states are counted down to −12 eV. A shell may have gaps between its marks, so its centre is a mean and needn't be a level. Weight in a distant band can pull a mark far out, and the centre too.", "Densities of states are of both spins, and are converged to about 5%, except beside narrow peaks and in dips. Those at the Fermi level are averaged over about 0.1 eV, so beside a steep edge they take in its tail.", "The rest of the states lies in shells that aren't named, such as most elements' outer s, or in no orbital, as between the atoms. Most metals' empty p shells aren't projected on, so their neighbours' counts and shares take in part of that weight.", "The d shell of Sc is wide enough to take in part of the neighbours' states, so its weight in the filled states and at the Fermi level can be too high."], "structure": {"cell": {"a": 3.195, "b": 16.061, "c": 4.479}, "sites": [["Sc", "4c", 0, 0.0946, 0.25], ["Sc", "4c", 0, 0.2919, 0.25], ["Cu", "4c", 0, 0.462, 0.25], ["N", "4c", 0, 0.6993, 0.25]], "relaxed_in": "r²SCAN", "starting_structure": "a calculated one from the Alexandria database"}, "values": {"filled_shells": {"Sc 3d": {"electrons_per_atom": 1.7, "centre_eV": -2.44, "lower_mark_eV": -4.8, "upper_mark_eV": -0.1}, "Cu 3d": {"electrons_per_atom": 9.7, "centre_eV": -3.12, "lower_mark_eV": -3.8, "upper_mark_eV": -2.4}, "N 2p": {"electrons_per_atom": 4.2, "centre_eV": -3.95, "lower_mark_eV": -5.1, "upper_mark_eV": -2.9}}, "states_at_the_fermi_level_per_eV_per_atom": 0.57, "mean_states_per_eV_per_atom_in_ranges_from_the_fermi_level": {"−1.5 to 0 eV": 0.37, "−0.3 to 0 eV": 0.82, "0 to 0.3 eV": 0.34, "0 to 1.5 eV": 0.48}, "shares_at_the_fermi_level_percent": {"Sc 3d": 68, "Cu 3d": 4, "N 2p": 4, "the rest": 24}, "states_at_the_fermi_level_per_eV_per_atom_of_its_element": {"Sc 3d": 0.78, "Cu 3d": 0.093, "N 2p": 0.087}}, "ground_state": {"method": "r²SCAN", "program": "our DFT code", "energy_above_hull_meV_per_atom": 94, "magnetic_order": "none"}, "notes_on_the_results": {"notes": ["Within 1.5 eV of the Fermi level the density of states, per eV and atom and averaged over about 0.1 eV, is highest (0.85) at −0.10 eV. It stays above half of that from −0.53 to +0.08 eV. Within 1.5 eV of the Fermi level it is lowest (0.12) at −1.10 eV."]}, "run_times": {"this_property": ["Our DFT code, r²SCAN single point with density of states (8 atoms, 968 k-points, 6,615-point k-mesh for the density of states): 37 s on 16 vCPUs (AMD EPYC)."]}}